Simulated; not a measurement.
{"formula": "TiN", "space_group": "Fm-3m", "property": "the elastic constants, and the bulk, shear and Young's moduli", "method": {"name": "small strains, starting from the crystal as relaxed in RPBE", "program": "our DFT code", "run_in": "RPBE", "as_run": ["Our DFT code strained the relaxed crystal, in RPBE."], "in_general": "The cell is strained slightly along each independent direction, its atoms are relaxed, and the elastic constants are read from the stresses, in the ground state's own method and magnetic order. The moduli are Hill's means for a dense polycrystal at 0 K. They say how a perfect crystal gives at first, and nothing of when it yields or breaks. Our DFT code, VASP or ABINIT gives the forces and stresses, and our own scripts fit the constants to them. Outside our DFT code they also relax the atoms, and they correct VASP's stress for its cutoff."}, "notes": ["Our DFT code strained the relaxed crystal, in RPBE."], "structure": {"cell": {"a": 4.274}, "sites": [["Ti", "4a", 0, 0, 0], ["N", "4b", 0.5, 0.5, 0.5]], "relaxed_in": "RPBE", "starting_structure": "a measured one from the Crystallography Open Database"}, "values": {"bulk_modulus_in_GPa": 263, "shear_modulus_in_GPa": 178, "Young's_modulus_in_GPa": 436}, "notes_on_the_results": {"notes": ["Elastic constants in GPa (atoms relaxed under strains of about 2%): C₁₁ = 543, C₁₂ = 123, C₄₄ = 160.", "A polycrystal, by Hill's mean: bulk modulus 263 GPa, shear modulus 178 GPa, Young's modulus 436 GPa, Poisson's ratio 0.22."]}, "run_times": {"this_calculation": ["Our DFT code, RPBE relaxation in a fixed cell for the elastic constants, 2 runs (2 atoms, 27×27×27 k-mesh, 1 step): 3 to 9 s each on 16 vCPUs (Intel Xeon)."]}}